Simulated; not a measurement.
{"formula": "Er3Al5O12", "space_group": "Ia-3d", "property": "sound speeds, the Debye temperature, and rough estimates of the thermal conductivity", "method": {"name": "Christoffel's equation for sound, starting from the crystal as relaxed in PBE+D3", "program": "dft", "run_in": "PBE+D3", "by_quantity": ["Debye temperature, longitudinal speed of sound, transverse speed of sound: PBE+D3, from the elastic constants"], "in_general": "The elastic constants, from strained cells in the ground state's own method, give the speeds and the Debye temperature. Cahill's model gives the conductivity of a glass, and Slack's formula a rough one for the crystal, with no scattering calculated and the anharmonicity guessed from Poisson's ratio. In our test on 51 measured crystals, with r²SCAN's elastic constants, Slack's was typically off by a factor of 2.6, either way. The ground state's own program gives the stresses. Our own scripts fit the elastic constants to them, and apply the published formulas.", "caveats": ["Our PAW files hold the 4f electrons of Er in the core, as those of a trivalent ion, so its 4f moments and levels are left out unless a method treats that shell by name."]}, "structure": {"cell": {"a": 11.97}, "sites": [["Er", "24c", 0.125, 0, 0.25], ["Al", "16a", 0, 0, 0], ["Al", "24d", 0.375, 0, 0.25], ["O", "96h", 0.0299, 0.0521, 0.6493]], "relaxed_in": "PBE+D3", "starting_structure": "a measured one from the Crystallography Open Database"}, "values": {"longitudinal_sound_speed_of_a_polycrystal_in_km/s": 7.13, "shear_sound_speed_of_a_polycrystal_in_km/s": 4.11, "Debye_mean_of_the_sound_speeds_in_km/s": 4.57, "highest_sound_speed_in_any_direction_in_km/s": 7.16, "lowest_sound_speed_in_any_direction_in_km/s": 4.06, "acoustic_impedance_of_a_polycrystal_in_MRayl": 45.8, "Debye_temperature_from_the_elastic_constants_in_K": 617, "least_lattice_thermal_conductivity_at_300_K_by_Cahill's_model_in_W/(m_K)": 1.38, "lattice_thermal_conductivity_at_300_K_by_Slack's_formula_in_W/(m_K)": 5.4}, "notes_on_the_results": {"notes": ["Sound, from the elastic constants by the DFT code's PBE+D3: in a polycrystal 7.13 km/s lengthwise and 4.11 in shear, from a bulk modulus of 182 GPa, a shear modulus of 109 GPa and a density of 6.42 g/cm³. Its acoustic impedance is 45.8 MRayl.", "The three waves' speeds in km/s are 7.09, 4.15 and 4.15 along a. Over all directions they range from 4.06 to 7.16.", "Debye temperature: 617 K, from a mean speed of 4.57 km/s, which is over the single crystal's directions and weights the slowest waves most.", "Cahill's model gives 1.38 W/(m K) at 300 K for the conductivity that its lattice would have as a glass, which is roughly the least that it could have.", "Slack's formula gives 5.4 W/(m K) at 300 K, for 80 atoms in the primitive cell and a Grüneisen parameter of 1.50, which is only guessed from Poisson's ratio, 0.25. No scattering of phonons was calculated."]}, "run_times": {"this_calculation": ["PBE+D3 relaxation in a fixed cell for the elastic constants, 2 runs (80 atoms, 3×3×3 k-mesh): 68 s (6 steps) and 97 s (5 steps) on 16 vCPUs."]}}